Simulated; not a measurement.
{"formula": "ThOS", "space_group": "P4/nmm", "property": "relaxed structure and ground state", "method": {"name": "LDA", "program": "dft", "in_general": "The crystal is relaxed with density functional theory in a plane-wave PAW code, using LDA, the local density approximation, with spin. DFT starts from a learned potential's guess (PET-MAD or PET-OMat) where that lies near the starting structure, and from the starting structure too where the guess goes far. A few collinear magnetic orders are tried wherever a moment survives, and the relaxation keeps the starting symmetry unless such an order lowers it. All this is at 0 K, for perfectly ordered crystals, without zero-point energy, spin–orbit coupling, a Hubbard U or long-range dispersion forces.", "caveats": ["Its PAW files were made for PBE, and in tests two programs' LDA formation energies typically differed by 0.01 eV per atom, and by 0.02 in oxides."]}, "notes": ["Thorium has no stable isotope, so this crystal is radioactive."], "structure": {"origin_choice": 2, "cell": {"a": 3.915, "c": 6.649}, "sites": [["Th", "2c", 0.25, 0.25, 0.2003], ["O", "2a", 0.75, 0.25, 0], ["S", "2c", 0.25, 0.25, 0.6384]], "relaxed_in": "LDA", "starting_structure": "a measured one from the Crystallography Open Database", "before_relaxation": {"space_group": "P4/nmm", "origin_choice": 2, "cell": {"a": 3.958, "c": 6.747}, "sites": [["Th", "2c", 0.25, 0.25, 0.2008], ["O", "2a", 0.75, 0.25, 0], ["S", "2c", 0.25, 0.25, 0.6383]]}}, "values": {"volume_Å3_per_atom": 16.99, "density_g_per_cm3": 9.13, "formation_energy_eV_per_atom": -3.296, "band_gap_eV": 0.84, "least_direct_gap_eV": 0.84, "magnetic_order": "none"}, "measured": ["Measured at 100 K: a = 3.958 Å and c = 6.747 Å (Koscielski et al., Inorganic Chemistry, 2012; COD 4329799). The relaxed volume is 3.6% smaller. In the measured cell, the relaxed fractional coordinates put every atom within 0.01 Å of its measured place."], "notes_on_the_results": {"notes": ["Relaxed ThOS: space group P4/nmm, 6 atoms in the primitive cell, 16.99 Å³ per atom, 9.13 g/cm³", "Neighbours: Th has 4 O at 2.37 Å and 5 S (1 at 2.91 and 4 at 2.97 Å) [1 more S at 3.74 Å]. O has 4 Th at 2.37 Å. S has 5 Th (1 at 2.91 and 4 at 2.97 Å). The shortest Th–Th distance is 3.84 Å.", "Formation energy: −3.296 eV per atom, from fcc Th (space group Fm-3m), O₂ molecules and orthorhombic S₈ (space group Fddd).", "Magnetism: no moments survive from a start with parallel spins.", "Band gap (LDA): 0.84 eV, direct, at Γ."]}, "run_times": {"this_calculation": ["LDA single point, 3 runs (6 atoms): from 6 s (100 k-points, spin-polarised) to 10 s (512 k-points) on 4 vCPUs, summing to 23 s.", "LDA relaxation (6 atoms, 192 k-points, 5 steps): 7 s on 4 vCPUs (AMD EPYC).", "LDA single point with band energies, 2 runs (6 atoms, 216 k-points): 5 s (bands at 3 k-points) and 6 s (bands at 126 k-points) on 4 vCPUs.", "Together these used 2.7 vCPU-minutes."]}}